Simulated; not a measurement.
{"formula": "KScMo2O8", "space_group": "P-3m1", "property": "surface energy and band edges", "of": {"face": "(0 0 0 1)", "termination": "half a plane of KO2, with Mo at 1.73 Å beneath it as cut"}, "method": {"name": "r²SCAN on a slab, with HSE06 for the band edges that are marked so", "program": "dft", "known_error": "In our tests on ten faces, ionisation energies were on average 0.4 eV off in HSE06 and 0.8 in r²SCAN, and up to 1.1 and 1.7 too low (MgO), and seven faces' affinities 0.3 and 0.4 eV off on average, and up to 0.9 and 1.2; the surface energy is untested."}, "notes": ["The cut leaves half of one plane on each side, and a face that ends in a whole plane can have very different values.", "The cut breaks 20.6 K–O (2.85 to 3.34 Å) bonds per nm², for the two new faces together.", "The slab is bare and stoichiometric. A learned potential (PET-OMat) chose its cut and starting positions, from which r²SCAN relaxed it, with its middle held. A reconstruction may have been missed.", "The remaining notes are on the crystal's structure and ground state.", "In a wide-gap oxide of Ti, V, Nb, Ta, Mo or W, the gap in r²SCAN is typically 0 to 15% below the measured edge of absorption, by our tests."], "values": {"surface_energy_J_per_m2": 0.24, "ionisation_energy_eV": 7.01, "electron_affinity_eV": 2.9, "ionisation_energy_hse06_eV": 7.77, "electron_affinity_hse06_eV": 2.58, "gap_at_face_eV": 4.11, "tensile_surface_stress_averaged_over_directions_N_per_m": -0.2, "outer_atoms_move_out_from_slab_middle_A": {"O": -0.02, "K": -0.1}}, "structure": {"cell": {"a": 5.793, "c": 7.171}, "sites": [["K", "1a", 0, 0, 0], ["Sc", "1b", 0, 0, 0.5], ["Mo", "2d", "1/3", "2/3", 0.2441], ["O", "2d", "1/3", "2/3", 0.0042], ["O", "6i", 0.1652, 0.8348, 0.3232]], "relaxed_in": "r²SCAN", "starting_structure": "a calculated one from the Materials Project", "slab": {"atoms": 72, "thickness_A": 21.5, "surface_cell": {"a": 5.79, "b": 10.03, "gamma": 90.0}}}, "ground_state": {"method": "r²SCAN", "program": "dft", "energy_above_hull_meV_per_atom": 0, "magnetic_order": "none"}, "run_times": {"this_property": ["The learned potential PET-OMat, first guess at the structure, which DFT may not use (12 atoms): 11 s on 4 vCPUs (AMD EPYC).", "The learned potential PET-OMat, screening and relaxations of candidate slabs, 3 runs (at most 128 atoms): from 1.7 min (1 face) to 14 min (12 faces) on 16 vCPUs (AMD EPYC), summing to 19 min.", "r²SCAN relaxation in a fixed cell, 6 runs (cell with vacuum): from 16 s (36 atoms, 9 k-points, 8 steps) to 47 s (72 atoms, 6 k-points, 8 steps) on 16 vCPUs, summing to 3.2 min.", "r²SCAN single point, 7 runs (cell with vacuum): from 8 s (36 atoms, 12 k-points) to 38 s (72 atoms, 8 k-points) on 16 vCPUs, summing to 2.4 min.", "r²SCAN single point, 5 runs: from 16 s (24 atoms, 32 k-points) to 51 s (48 atoms, 3 k-points, cell with vacuum) on 4 vCPUs, summing to 2.5 min.", "r²SCAN single point with band energies, 3 runs (cell with vacuum): from 26 s (48 atoms, 12 k-points, bands at 22 k-points) to 61 s (72 atoms, 8 k-points, bands at 18 k-points) on 16 vCPUs (AMD EPYC), summing to 2.4 min.", "r²SCAN single point with band energies (12 atoms, 36 k-points, bands at 1 k-point): 5 s on 4 vCPUs (AMD EPYC).", "HSE06 single point with band energies (12 atoms, 36 k-points, bands at 1 k-point): 8 s on 16 vCPUs (AMD EPYC).", "HSE06 single point, 3 runs (cell with vacuum): from 26 s (36 atoms, 6 k-points) to 65 s (48 atoms, 6 k-points) on 16 vCPUs (AMD EPYC), summing to 2.2 min.", "Together these used 7.9 vCPU-hours.", "These runs were for 3 cuts of its faces together."]}}